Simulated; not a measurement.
{"formula": "Ca2Ir2Sn", "space_group": "Immm", "property": "Mössbauer parameters", "of": {"nucleus": "119Sn"}, "method": {"name": "r²SCAN", "program": "dft", "known_error": "In our tests its isomer shifts missed 27 measured ones by 0.12 mm/s on average, and its splittings were typically a quarter off, and too large for tin(II)."}, "notes": ["The parameters are for atoms at rest. Velocities are for the γ ray of 23.87 keV. The splitting has the sign of eQVzz, for the excited level's tabulated quadrupole moment Q of −132 mb (Stone, IAEA, INDC(NDS)-0833, 2021).", "The isomer shift is against CaSnO₃ or SnO₂, from the density at the nucleus by a straight line that is fitted to the measured shifts of 27 sites. How well it ranks similar crystals hasn't been tested.", "Spin–orbit coupling is left out, which can move the gradients at and beside Ir and Sn. In our tests it moved some heavy elements' by next to nothing, and Bi's in Bi₂Se₃ by over half."], "caution": "The crystal's structure or ground state is in some doubt; see the notes after the results.", "structure": {"cell": {"a": 4.206, "b": 5.828, "c": 9.043}, "sites": [["Ca", "4i", 0, 0, 0.295], ["Ir", "4g", 0, 0.2872, 0], ["Sn", "2b", 0, 0.5, 0.5]], "relaxed_in": "r²SCAN", "starting_structure": "a calculated one from the Alexandria database"}, "values": {"sites": {"Sn": {"isomer_shift_mm_per_s": 1.68, "quadrupole_splitting_mm_per_s": -1.93, "Vzz_1e21_V_per_m2": 21.4, "asymmetry": 0.73, "Vzz_axis": "along c"}}}, "ground_state": {"method": "r²SCAN", "program": "dft", "energy_above_hull_meV_per_atom": 51, "magnetic_order": "none"}, "notes_on_the_results": {"notes": ["By Löwdin's projections, Sn's valence shell holds 1.41 s and 2.94 p electrons, of which the p orbital along the axis of Vzz holds 0.93 electrons, and the two across it 1.01 each on average. These counts move charge from anions to cations, so they compare only between sites with like neighbours, and to about 0.03 electron. In our tests an imbalance of under 0.2 electron followed the gradient poorly. In a few test crystals an s electron was worth about +3.6 mm/s of shift, and a p electron −0.4.", "The remaining notes are on the crystal's structure and ground state.", "The crystal lies 51 meV per atom above another structure of this formula, one built by analogy with a form of Ca₂Ir₂Si, in space group C2/c."]}, "run_times": {"this_property": ["r²SCAN single point with electric field gradients (5 atoms, 3,645 k-points): 26 s on 16 vCPUs (Intel Xeon).", "r²SCAN single point with electric field gradients (5 atoms, 1,728 k-points): 29 s on 4 vCPUs (Intel Xeon).", "r²SCAN single point (5 atoms, 864 k-points): 19 s on 4 vCPUs (Intel Xeon).", "Together these used 10 vCPU-minutes."]}}